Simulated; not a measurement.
{"material": "amorphous Hf₅₃La₂₄Ta₁₆Ti₇ oxide", "family": "optical oxide films and glasses", "design": {"base": "Hf", "second": "Ti", "second_percent": 7, "third": "Ta", "third_percent": 16, "fourth": "La", "fourth_percent": 24}, "nominal_atomic_percent": {"Hf": 17.91, "La": 8.11, "O": 66.22, "Ta": 5.41, "Ti": 2.36}, "method": "One cell of this glass, which learned potentials quenched from the melt and DFT then relaxed. One cell's values scatter about the glass's. Springs kept the hot anions from pairing. So fast a quench leaves more disorder than a real glass has, and the composition may really crystallise or unmix. VASP then calculated the cells in r²SCAN+rVV10 at one k-point, without spin. A cell counts as relaxed if no force is over 0.15 eV/Å. A learned potential proposes how the ions follow a strain or a field, and directions in which it slides are pinned. That can leave one cell's modulus a fifth too high. The moduli are Voigt's averages, an upper bound. Neighbours are counted within 1.32 times the cation's usual distance to its three nearest anions, and their means are over the cations. The mean bond length averages each kind of bond's median. The formation energy is from the elements' crystals and molecules, whose runs had their own cutoff and k-meshes, with no correction. The electrons' responses are plain r²SCAN's. The spectrum is of independent electrons on a finer mesh, with the empty bands raised by HSE06's shift. Tauc's line is fitted where α is 30,000 to 200,000 per cm, and no gap is given where it ends well below the cells' lowest transitions. The index is at 633 nm, from ε∞ in a finite field, with that spectrum's dispersion.", "check_against_measurements": {"summary": "Against measurements on dense films and bulk glasses of oxides and oxynitrides, this method's mean error, and its root-mean-square error in a change, were: density 1% low and 5% (45 cases); Young's modulus 18% low and 21% (29 cases); index 1% high and 3% (34 cases); dielectric constant κ 3% low and 37% (76 cases); Tauc gap 13% low and 23% (31 cases, and 1 with no value). Over amorphous materials of all sorts, they were 1% high and 2% for 50 bond lengths, and 1% high and 13% for 53 coordination numbers. No formation energy or thermal conductivity was compared.", "properties": {"density": {"bar": "met", "least_change_taken_as_resolved": "12%"}, "Young's modulus": {"bar": "missed, with an error in a change of 21% (23% among films), against a bar of 11% and 64% for predicting no change", "least_change_taken_as_resolved": "26%"}, "refractive index": {"bar": "missed, with an error in a change of 4.1% among films, against a bar of 3.5% and 19% for predicting no change", "least_change_taken_as_resolved": "7%"}, "dielectric constant κ": {"bar": "missed, with an error in a change of 37% (45% among films), against a bar of 15% and 90% for predicting no change", "least_change_taken_as_resolved": "57%"}, "Tauc gap": {"bar": "missed, with an error in a change of 23%, against a bar of 9% and 39% for predicting no change", "least_change_taken_as_resolved": "26%"}, "mean bond length": {"bar": "missed, with an error in a change of 2.7% among films, against a bar of 2% and 22% for predicting no change", "least_change_taken_as_resolved": "4%"}, "mean coordination number": {"bar": "missed, with an error in a change of 13% (15% among films), against a bar of 10% and 69% for predicting no change", "least_change_taken_as_resolved": "17%"}}}, "atoms_in_the_cell": {"Hf": 18, "La": 9, "O": 66, "Ta": 5, "Ti": 2}, "density_g_per_cm3": 8.032, "youngs_modulus_gpa": 113.437, "mean_coordination": 6.559, "mean_bond_length_angstrom": 2.2, "formation_energy_ev_per_atom": -3.633, "bulk_modulus_gpa": 93.584, "shear_modulus_gpa": 43.698, "failures": [], "structure_from_the_learned_potential": {"cubic_cell_side_angstrom": 11.114, "positions_angstrom": {"Hf": [[9.271, 10.126, 7.281], [0.903, 0.565, 6.054], [0.863, 10.633, 9.182], [3.733, 0.056, 4.2], [8.994, 8.181, 1.424], [3.038, 6.923, 4.696], [0.772, 0.543, 1.626], [3.505, 2.068, 0.527], [5.864, 5.706, 8.858], [1.281, 7.992, 7.631], [2.432, 5.132, 9.549], [6.483, 0.707, 8.486], [6.763, 8.881, 10.161], [6.136, 1.971, 5.194], [9.397, 1.676, 4.615], [10.569, 3.384, 2.069], [4.596, 5.457, 1.442], [9.046, 0.172, 10.498]], "La": [[0.062, 4.77, 5.964], [9.887, 6.519, 9.614], [6.835, 0.5, 1.822], [0.206, 2.835, 9.402], [3.476, 2.628, 7.616], [7.304, 3.587, 0.11], [5.928, 8.885, 6.298], [2.833, 3.391, 3.847], [1.769, 7.915, 0.587]], "O": [[4.621, 9.012, 10.633], [2.499, 6.922, 8.732], [7.545, 1.09, 3.991], [4.37, 5.478, 3.729], [4.263, 8.888, 4.425], [6.053, 2.309, 7.346], [4.532, 7.399, 2.025], [2.714, 3.028, 10.095], [6.65, 4.891, 7.048], [1.546, 4.011, 7.915], [11.088, 0.095, 10.914], [6.793, 6.742, 5.011], [2.712, 9.697, 8.25], [8.54, 9.511, 9.144], [0.441, 5.037, 10.156], [4.528, 1.017, 9.196], [10.019, 11.095, 5.553], [4.503, 6.706, 6.151], [9.152, 3.44, 3.58], [8.557, 8.481, 6.282], [4.763, 10.453, 2.462], [0.643, 2.438, 0.734], [10.9, 6.739, 7.523], [2.538, 11.071, 10.64], [6.804, 4.073, 4.408], [5.585, 9.96, 8.425], [5.47, 1.965, 0.574], [10.061, 8.46, 3.654], [6.937, 11.016, 10.421], [4.84, 1.722, 3.665], [6.298, 7.584, 8.636], [0.902, 9.683, 2.091], [6.518, 4.697, 2.027], [6.687, 9.037, 1.267], [8.113, 6.851, 2.724], [5.117, 0.143, 5.663], [9.716, 3.988, 7.863], [7.537, 11.04, 6.969], [7.034, 9.018, 3.967], [0.718, 4.178, 3.236], [0.008, 2.322, 5.64], [1.555, 8.007, 5.578], [5.581, 5.379, 10.811], [8.697, 1.735, 0.606], [10.62, 1.377, 2.916], [4.197, 4.714, 8.51], [2.656, 1.445, 5.396], [1.504, 1.099, 7.965], [9.075, 4.624, 1.401], [8.238, 2.597, 6.062], [9.002, 10.135, 1.032], [1.667, 10.431, 4.507], [3.616, 3.703, 1.645], [10.627, 7.414, 0.702], [10.098, 0.446, 8.684], [4.615, 3.551, 5.652], [7.94, 2.103, 9.092], [2.178, 5.27, 5.274], [1.85, 7.527, 3.071], [9.295, 5.878, 4.837], [2.941, 5.941, 0.284], [0.562, 8.666, 9.556], [8.078, 7.493, 10.886], [7.685, 4.823, 9.274], [0.309, 9.884, 7.248], [2.603, 1.13, 2.215]], "Ta": [[3.937, 10.303, 9.498], [8.554, 7.542, 4.609], [5.532, 8.773, 2.782], [5.572, 5.221, 5.337], [7.925, 3.487, 7.708]], "Ti": [[8.022, 4.916, 3.044], [0.824, 8.861, 3.776]]}}, "structure_relaxed_by_dft": {"cubic_cell_side_angstrom": 11.046, "positions_angstrom": {"Hf": [[9.143, 10.273, 7.092], [0.894, 0.594, 5.969], [0.8, 10.533, 9.098], [3.67, 10.985, 4.135], [9.016, 8.364, 1.46], [3.003, 6.755, 4.799], [0.767, 0.48, 1.61], [3.359, 1.998, 0.566], [5.797, 5.64, 8.773], [1.019, 7.895, 7.687], [2.393, 4.999, 9.62], [6.455, 0.608, 8.499], [6.674, 8.921, 10.166], [6.199, 1.59, 5.317], [9.435, 1.915, 4.389], [10.675, 3.588, 1.533], [4.58, 5.306, 1.464], [8.979, 0.362, 10.408]], "La": [[11.044, 4.826, 6.068], [9.799, 6.248, 9.872], [6.595, 0.45, 1.948], [0.207, 2.651, 9.341], [3.473, 2.656, 7.526], [7.22, 3.473, 0.103], [5.839, 8.741, 6.311], [2.658, 3.292, 3.823], [1.851, 7.824, 0.597]], "O": [[4.55, 8.975, 10.636], [2.058, 6.877, 9.07], [7.628, 1.133, 3.931], [4.326, 5.408, 3.725], [4.236, 8.681, 4.401], [6.046, 2.292, 7.423], [4.61, 7.256, 1.919], [2.818, 2.964, 9.953], [6.635, 4.85, 6.996], [1.423, 4.077, 8.005], [11.002, 0.118, 10.804], [6.718, 6.847, 5.007], [2.584, 9.487, 8.275], [8.143, 9.928, 8.91], [0.352, 4.635, 10.626], [4.472, 0.958, 9.055], [9.931, 0.206, 5.476], [4.51, 6.574, 6.18], [9.208, 3.535, 3.138], [8.53, 8.529, 6.266], [4.654, 10.196, 2.416], [1.071, 2.293, 0.708], [10.614, 6.604, 7.638], [2.479, 10.98, 10.61], [7.016, 4.39, 4.268], [5.519, 9.833, 8.435], [5.345, 1.922, 0.62], [9.98, 8.514, 3.605], [6.845, 0.032, 10.546], [5.003, 1.436, 3.671], [6.269, 7.508, 8.707], [0.961, 9.558, 2.097], [6.526, 4.682, 1.932], [6.7, 9.004, 1.292], [8.023, 6.981, 2.659], [4.96, 11.015, 5.735], [9.672, 3.839, 7.898], [7.354, 0.134, 6.688], [7.021, 9.101, 3.966], [0.789, 4.26, 2.879], [0.139, 2.449, 5.465], [1.442, 7.742, 5.662], [5.458, 5.175, 10.687], [9.25, 2.151, 0.282], [10.626, 1.407, 2.816], [4.032, 4.814, 8.397], [2.669, 1.389, 5.328], [1.54, 1.062, 7.857], [9.026, 4.875, 1.067], [8.202, 2.702, 5.936], [8.968, 10.334, 1.103], [1.651, 10.244, 4.567], [3.569, 3.589, 1.713], [10.618, 7.426, 0.812], [10.06, 0.501, 8.57], [4.828, 3.36, 5.52], [7.921, 1.982, 9.065], [2.187, 5.041, 5.352], [1.9, 7.412, 3.124], [9.298, 5.936, 4.712], [2.889, 5.809, 0.395], [0.239, 8.68, 9.478], [8.216, 7.747, 10.742], [7.608, 4.725, 9.232], [0.222, 9.821, 7.122], [2.626, 0.957, 2.353]], "Ta": [[3.842, 10.212, 9.443], [8.477, 7.583, 4.592], [5.542, 8.59, 2.817], [5.628, 5.105, 5.24], [7.857, 3.402, 7.673]], "Ti": [[8.114, 5.042, 2.81], [0.831, 8.735, 3.758]]}}, "run_times": ["melt and quench on the learned potential PET-MAD-S 1.6 (with VASP's single points, to correct its pressure), 6 runs (98 to 103 atoms): 5,274 to 7,970 s each on 4 vCPUs (AMD EPYC, Intel Xeon).", "r²SCAN+rVV10 relaxation in VASP, 6 runs (98 to 103 atoms): 669 to 2,041 s each on 16 vCPUs (AMD EPYC, Intel Xeon).", "r²SCAN response to a field in VASP, 4 runs (98 to 103 atoms): 1,884 to 2,497 s each on 16 vCPUs (AMD EPYC, Intel Xeon).", "r²SCAN+rVV10 force constants in VASP, 4 runs (98 to 103 atoms): 676 to 1,105 s each on 16 vCPUs (AMD EPYC, Intel Xeon).", "r²SCAN+rVV10 elastic constants in VASP, 6 runs (98 to 103 atoms): 1,382 to 3,767 s each on 16 vCPUs (AMD EPYC, Intel Xeon).", "HSE06 levels in VASP, 4 runs (98 to 103 atoms): 198 to 457 s each on 16 vCPUs (AMD EPYC, Intel Xeon).", "r²SCAN optical spectrum in VASP, 4 runs (98 to 103 atoms): 535 to 1,473 s each on 16 vCPUs (AMD EPYC, Intel Xeon)."]}